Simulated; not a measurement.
{"formula": "Ca2FeAlO5", "space_group": "Pnma", "property": "refractive index and optical absorption", "method": {"name": "r²SCAN+U by independent particles, moved to HSE06's gap, without excitons, local fields, phonons or spin–orbit coupling", "program": "dft", "known_error": "We have no test on magnets, and in our tests on 54 other crystals with direct gaps over 1.2 eV, it missed the refractive index measured below the gap by 3% on average."}, "notes": ["In a magnet one shift for all transitions is crude, and those within an ion's own shell, which colour many such crystals, are missing.", "The onsets share the error of HSE06's gap. In our tests on 44 magnetic insulators of 3d metals, HSE06 missed the measured gap, mostly an edge of absorption, by 0.7 eV on average, and was usually too wide.", "The remaining notes are on the crystal's structure and ground state.", "In our tests on oxides, the gap in r²SCAN with a U missed measured ones by 0.5 eV on average, and was about as often too wide as too narrow.", "r²SCAN+U can choose the wrong magnetic order, or give one to a crystal that really has none."], "caution": "The crystal's structure or ground state is in some doubt; see the notes after the results.", "values": {"refractive_index_at_long_wavelengths": 1.89, "electronic_permittivity": 3.59, "refractive_index_at_589_nm": 1.94, "refractive_index_at_589_nm_by_polarisation": {"along a": 1.91, "along b": 2.02, "along c": 1.89}, "birefringence_at_long_wavelengths": 0.111, "birefringence_at_589_nm": 0.129, "abbe_number": 27, "onset_of_direct_absorption_at_1_per_μm_eV": 4.01, "onset_above_band_gap_eV": 0.39, "onset_of_direct_absorption_at_10_per_μm_eV": 4.41, "direct_absorption_at_589_nm_per_μm": 0, "efficiency_of_an_ideal_solar_cell_0.5_μm_thick_by_direct_absorption_percent": 0.0}, "measured": ["Measured on Ca4Fe2Al2O10 (Ima2): refractive index 1.98.", "Measured on Ca4Al2Fe2O10 (brownmillerite, Ima2): refractive index 2.01."], "structure": {"cell": {"a": 5.231, "b": 14.987, "c": 5.344}, "sites": [["Ca", "8d", 0.0065, 0.1047, 0.4811], ["Fe", "4c", 0.057, 0.25, 0.937], ["Al", "4a", 0, 0, 0], ["O", "4c", 0.42, 0.25, 0.8937], ["O", "8d", 0.0109, 0.6347, 0.9512], ["O", "8d", 0.2496, 0.5089, 0.2505]], "relaxed_in": "r²SCAN+U (U = 2.5 eV on Fe)", "starting_structure": "a calculated one from the Materials Project"}, "ground_state": {"method": "r²SCAN+U", "program": "dft", "energy_above_hull_meV_per_atom": 12, "magnetic_order": "antiferromagnetic"}, "notes_on_the_results": {"notes": ["Every transition is moved up by 1.13 eV, which makes the least direct gap 3.72 eV, as in HSE06. The band gap in HSE06 is 3.62 eV, and without phonons nothing is absorbed between the two.", "The transition across r²SCAN+U's least direct gap, at Γ, is forbidden or nearly so: its Kane energy 2|p|²/m is under 0.01 eV. The first transition at that point whose mean Kane energy is 1 eV or more lies 1.99 eV higher.", "Some polarisation reaches 1 per μm at 4.00 eV, and at 4.26 eV all of them do, a spread of 0.26 eV. By axis, it is first reached at 4.00 eV along a, 4.26 eV along b and 4.00 eV along c.", "Up to 11 eV, the mean ε₂, smoothed by 0.1 eV, has peaks of 2.4 at 5.3 eV, 2.1 at 6.8 eV and 4.1 at 10.3 eV.", "The remaining notes are on the crystal's structure and ground state.", "The crystal lies 12 meV per atom above another structure of this formula, one from the Materials Project in space group Ima2."]}, "run_times": {"this_property": ["HSE06 single point with band energies (36 atoms, 18 k-points, bands at 7 k-points, spin-polarised): 1.8 min on 16 vCPUs (Intel Xeon).", "r²SCAN+U single point with independent-particle optics (36 atoms, 100 k-points, 50-point k-mesh for the optics, 294 bands, k·p interpolation between the k-points, spin-polarised): 2.5 min on 16 vCPUs (Intel Xeon).", "r²SCAN+U single point with independent-particle optics (36 atoms, 100 k-points, 1 k-point for the optics, 113 empty bands, spin-polarised): 2.2 min on 16 vCPUs (Intel Xeon).", "Together these used 1.7 vCPU-hours."]}}